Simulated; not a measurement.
{"formula": "RbRh(SeO4)2", "space_group": "R-3", "property": "relaxed structure and formation energy", "method": {"name": "r²SCAN", "program": "dft", "known_error": "On oxides and halides in our tests, it missed measured formation enthalpies by 0.07 eV per atom and volumes by 1% on average. Its competing phases and elements may have used any of our builds. Put on one zero, their energies agreed within 0.13 meV per atom in nine of ten, but about one magnetic run in fifty ended in another state."}, "notes": ["A learned potential took the relaxation's first steps, and DFT finished it. No distortion of lower symmetry was looked for, except any that an order of spins or orbitals brings, so the crystal may be unstable against one.", "The hull is built from a list of measured and predicted phases of these elements, in the same method. Most of those were relaxed by a learned potential and then loosely by DFT, which in a few left the potential's cell as it was.", "In our tests the cohesive energies of 22 transition metals missed by 0.4 eV per atom on average, and a compound carries its elements' errors in proportion.", "A label such as O1 counts that element's sites, in the structure's order.", "The formation energy is relative to bcc Rb, fcc Rh, trigonal Se and O₂ molecules.", "Our list of phases has no other structure of this formula, so none was compared.", "In our tests on compounds of Rh, Ir, Pd, Pt or Au with oxygen or a halogen, the gap in r²SCAN was typically 30 to 50% narrower than HSE06's, which may itself be too wide."], "values": {"formation_energy_eV_per_atom": -0.968, "energy_above_hull_meV_per_atom": 3, "cohesive_energy_eV_per_atom": 3.8, "band_gap_eV": 2.23, "gap_is_direct": false, "least_direct_gap_eV": 2.25, "density_g_per_cm3": 4.34, "volume_Å3_per_atom": 15.13, "magnetic_order": "none", "dimensions_of_bonding": 3, "is_polar": false, "nearest_neighbours_Å": {"Se–O": 1.62, "Rh–O": 2.02, "Rb–O": 3.01}, "neighbours": {"Rb": "12 O (6 at 3.01 and 6 at 3.56 Å)", "Rh": "6 O at 2.02 Å [RhO₆ octahedron]", "Se": "4 O (1 at 1.62 and 3 at 1.67 Å) [SeO₄ tetrahedron]", "O1": "1 Se at 1.62 Å and 3 Rb at 3.01 Å", "O2": "1 Se at 1.67 Å, 1 Rh at 2.02 Å (Se–O–Rh 128°) and 1 Rb at 3.56 Å"}, "shortest_distances_of_other_pairs_Å": {"Rb–Se": 3.86}, "lowest_mixture_of_other_formulas": [{"formula": "Rb2Se2O7", "space_group": "C2/c", "share_of_atoms": 0.458, "formation_energy_eV_per_atom": -1.21, "structure_is_from": "the Materials Project"}, {"formula": "RhO2", "space_group": "P4_2/mnm", "share_of_atoms": 0.25, "formation_energy_eV_per_atom": -0.956, "structure_is_from": "the Materials Project"}, {"formula": "SeO2", "space_group": "P4_2/mbc", "share_of_atoms": 0.25, "formation_energy_eV_per_atom": -0.705, "structure_is_from": "the Materials Project"}, {"formula": "O2", "space_group": "C2/m", "share_of_atoms": 0.042, "formation_energy_eV_per_atom": -0.028, "structure_is_from": "the Materials Project"}], "energy_above_that_mixture_meV_per_atom": 3}, "structure": {"cell": {"a": 4.911, "c": 26.084}, "sites": [["Rb", "3a", 0, 0, 0], ["Rh", "3b", 0, 0, 0.5], ["Se", "6c", 0, 0, 0.2328], ["O", "6c", 0, 0, 0.2949], ["O", "18f", -0.0029, 0.3454, 0.12]], "relaxed_in": "r²SCAN", "before_relaxation": {"source": "a calculated one from the Alexandria database", "space_group": "R-3", "cell": {"a": 5.011, "c": 26.747}, "sites": [["Rb", "3a", 0, 0, 0], ["Rh", "3b", 0, 0, 0.5], ["Se", "6c", 0, 0, 0.2316], ["O", "6c", 0, 0, 0.2934], ["O", "18f", 0.0009, 0.3495, 0.1205]]}}, "notes_on_the_results": {"notes": ["Through its 6 O, Rh shares corners with 6 Se. Through its 4 O, Se shares corners with 3 Rh. That count leaves out Rb.", "No moments survive from a start with parallel spins.", "The band gap is indirect, from the zone-boundary point k = (0.5, 0, 0.5) to a point near k = (0.21, 0.13, 1.5). The least direct gap lies at a point near k = (0.24, 0.14, 1.34). Here k is in the reciprocal axes of the conventional cell."]}, "run_times": {"relaxation_and_ground_state": ["The learned potential PET-MAD, first guess at the structure, which DFT may not use (12 atoms): 12 s on 4 vCPUs (AMD EPYC).", "r²SCAN single point, 2 runs (12 atoms): 13 s (50 k-points, spin-polarised) and 21 s (256 k-points) on 4 vCPUs (Intel Xeon).", "r²SCAN relaxation (12 atoms, 50 k-points, 6 steps): 19 s on 4 vCPUs (Intel Xeon).", "r²SCAN single point with band energies, 3 runs (12 atoms, 50 k-points): from 5 s (bands at 38 k-points) to 12 s (bands at 79 k-points) on 4 vCPUs, summing to 24 s.", "Together these used 5.9 vCPU-minutes."]}}